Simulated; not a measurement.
{"formula": "CaSnF6", "space_group": "R-3", "property": "band gap", "method": {"name": "HSE06, without phonons or spin–orbit coupling, but for the values that name the coupling", "program": "dft"}, "notes": ["The change that spin–orbit coupling makes to the gap is from HSE06 made self-consistent with it."], "structure": {"cell": {"a": 5.678, "c": 14.707}, "sites": [["Ca", "3a", 0, 0, 0], ["Sn", "3b", 0, 0, 0.5], ["F", "18f", 0.0237, 0.4214, 0.2442]], "relaxed_in": "r²SCAN", "starting_structure": "a calculated one from the Materials Project"}, "values": {"band_gap_eV": 8.15, "gap_type": "direct", "valence_top_at": "Γ", "conduction_bottom_at": "Γ", "least_direct_gap_eV": 8.15, "band_gap_with_spin_orbit_eV": 8.14, "least_direct_gap_with_spin_orbit_eV": 8.14}, "ground_state": {"method": "r²SCAN", "program": "dft", "energy_above_hull_meV_per_atom": 0, "band_gap_eV": 6.7, "band_gap_with_spin_orbit_eV": 6.69, "magnetic_order": "none"}, "notes_on_the_results": {"on_the_method": {"known_error": "In our tests on 19 halides to which it gave over 6 eV, HSE06 was 2 eV narrower than the measured gap on average."}}, "run_times": {"this_property": ["HSE06 single point, 2 runs (8 atoms): 6 s (3×3×3 k-mesh) and 7 s (50 k-points) on 16 vCPUs (AMD EPYC).", "HSE06+SOC single point (8 atoms, 3×3×3 k-mesh): 18 s on 16 vCPUs (AMD EPYC).", "Together these used 8.3 vCPU-minutes."]}}